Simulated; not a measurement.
{"defect": "Zr in place of Si", "place": "5.9 Å into the amorphous SiO₂ from interface 1, orthorhombic Hf₀.₅Zr₀.₅O₂(100) under amorphous SiO₂", "stack": "orthorhombic Hf₀.₅Zr₀.₅O₂(100) on amorphous SiO₂", "series": ["Zr on the Si site of amorphous SiO₂ in a stack of orthorhombic Hf₀.₅Zr₀.₅O₂(100) on amorphous SiO₂, by its depth at interface 1, orthorhombic Hf₀.₅Zr₀.₅O₂(100) under amorphous SiO₂"], "model": "The clean cell has 261 atoms and is 11.3 × 11.3 Å in the plane. It repeats 13 Å of orthorhombic Hf₀.₅Zr₀.₅O₂ and 13 Å of amorphous SiO₂, with no vacuum. The periodic stack has 13 Å of orthorhombic Hf₀.₅Zr₀.₅O₂(100), at its own lattice, and 13 Å of amorphous SiO₂, with two abrupt interfaces and no hydrogen. The crystal's longest axis is normal to the interfaces, so it is polarised along them, and not across them. The glass was melted and quenched between the crystal's faces, with springs to keep the crystal whole, on the learned potential NEP89, and then annealed on the learned potential PET-MAD, while a restraint kept the layers from polarising along the normal. This one was chosen from 8 that r²SCAN relaxed, by their energies, gaps, built-in fields and odd coordinations. It was made with Hf, of which Zr then replaced half, in an ordered pattern. r²SCAN aged it by keeping whichever of 252 local disturbances lowered it, and relaxed its atoms and its period. It is one model of many possible local structures.", "method": "Plane-wave PAW DFT in our DFT code, with waves that fade out about a cutoff of 510 eV and end at 561, the one k-point (¼, ¼, ¼) and 0.01 eV of Gaussian smearing. The meta-GGA r²SCAN and the screened hybrid HSE06 each relaxed all the atoms, at a fixed lattice. The learned potential PET-MAD, which knows no charge, relaxed 48 starts near this site and proposed 12 forms. Rough neutral single points, and then the relaxed states' orbitals, suggested which charges could be stable with the Fermi level between about -0.4 and 7.0 eV on HSE06's scale below. No charge past ±4 was tried, nor past ±2 in a cell that differs from the clean one only by an O atom or an added H. r²SCAN relaxed the likeliest forms, and some that were built by rule, with the charge +4, +3, +2, 0, −1 or −2. In each charge that it held, it also relaxed any new form among the lowest two that another learned potential found from those forms and 32 or more distortions. That search had two rounds, whose starts and forms are counted together, repeats included. The second had more and other distortions, and handed up to twice as many forms to r²SCAN. HSE06 relaxed the lowest of them and further starts, with the charge 0 or −1. Each charge's lowest state was then solved again, in every functional, with a free spin and a search for lower electronic states. A charge counts only if it stays at the defect. Its periodic images are removed by this study's own solution of Komsa and Pasquarello's model, with a Gaussian charge and a fitted dipole between layers of calculated permittivity, lined up at the far atoms. As a check, HSE06 relaxed each state again in a cell of twice the area, without that search. A layer's band edges are calculated apart, in the same functional on a k-mesh, and lined up by the potential at its inner atoms. They are the bulk material's, and lack a thin layer's confinement, though a monolayer's are those of the lone sheet. A crystal's have r²SCAN's shift from spin–orbit coupling, which nothing else has, and a glass's lie in the tails of its bands. No energy has vibrations or temperature.", "known_errors": "Against 10 measured levels of dangling bonds at Si and SiC under SiO₂, HSE06 was 0.58 eV off on average (28% of the gap). That failed our check, as it did no better between like cases than predicting no change. On Si its +1/0 levels were on average 0.31 eV too low (28%), and its 0/−1 levels 0.13 eV too high (12%). On SiC those of a C adatom over a second-layer C, which may not be the measured centre, were 2.01 eV too high (62%). Against 46 measured levels of main-group defects in bulk crystals, placed in the middle of such stacks' channels, HSE06 gave a value for 43, and was 0.13 eV off on average (7% of the gap). That missed our marks, but beat predicting no change between like cases. Against 24 measured levels of transition metals placed likewise, HSE06 was 0.18 eV off on average (13% of the gap). That passed our check. Against 9 measured levels in insulators, which are less surely assigned, HSE06 gave a value for 7, and was 0.54 eV off on average (8% of the insulator's calculated gap), mostly too low. That missed our marks, but beat predicting no change between like cases. Against 36 measured valence offsets at insulators, HSE06 was 0.73 eV off on average (36% of their size), mostly too low. That missed our marks, but beat predicting no change between like cases. HSE06's isotropic hyperfine couplings were a median of 22% from 9 measured ones. That missed our marks, but beat predicting no change between like cases. A 4×4 k-mesh moved r²SCAN's formation energies of seven defects by up to 0.03 eV (about 1%) in a stack on Si that is 12 Å wide, and a Si vacancy's by 0.18 eV (about 5%) in one of 11 Å. The search for forms had one round unless the method says two, and it can miss a lower one, above all in a glass. After one round, a harder search put some charge over 0.1 eV lower in r²SCAN in 18 of 70 random defects, by 0.55 eV on average (19% of those formation energies) and up to 1.3. After two, a third round did so in 8 of 50 others, by 0.47 eV on average (23% of those formation energies) and up to 1.0. A state with fewer than two unpaired electrons had our DFT code's light search for lower electronic states, and its standard one lowered none of 180 such states. In 139 defects, VASP's r²SCAN levels on the same structures differed by 0.02 eV on average (0.8% of the first layer's HSE06 gap).", "notes": ["None of the other charges that were tried gave HSE06 a deep level in that range. This cell can't show a shallow level.", "The defect may have further levels in its own layer's wider gap, since a charge whose orbital lies in the bands of orthorhombic Hf₀.₅Zr₀.₅O₂ can't be kept on it here."], "conventions": "Edges, levels and orbitals count from each functional's own valence edge of orthorhombic Hf₀.₅Zr₀.₅O₂, where that layer comes nearest to the defect. A formation energy has the Fermi level there, and exchanges atoms with hcp Zr and Si. A solid element has its r²SCAN structure, a dense k-mesh, and no spin unless it's Cr, Mn, Fe, Co or Ni. A hybrid's energy for a metal is a doubtful zero, as the program often warned there of an unstable state, and its search lowered Co and Ni by 0.1 to 0.3 eV an atom. Atoms keep their numbers in the clean stack. The near atoms' places count from the defect's centre, with z across the layers. Each is at its periodic image nearest that, so a bond may cross the cell's edge. An IAO charge is an atom's charge in our DFT code's intrinsic atomic orbitals.", "the_site_in_the_clean_stack_in_HSE06": {"atoms": [{"atom": "Si164", "bonds_angstrom": ["O 1.602", "O 1.616", "O 1.645", "O 1.648"], "bond_angles_degrees": [100.3, 105.4, 105.9, 107.4, 113.4, 124.7], "iao_charge": 1.85}]}, "band_edges_eV": {"HSE06": {"orthorhombic Hf₀.₅Zr₀.₅O₂": {"valence": 0.0, "conduction": 5.57}, "amorphous SiO₂": {"valence": -0.43, "conduction": 7.04}}, "HISS": {"orthorhombic Hf₀.₅Zr₀.₅O₂": {"valence": 0.0, "conduction": 6.44}, "amorphous SiO₂": {"valence": -0.46, "conduction": 8.09}}, "TASK": {"orthorhombic Hf₀.₅Zr₀.₅O₂": {"valence": 0.0, "conduction": 5.2}, "amorphous SiO₂": {"valence": -0.41, "conduction": 8.09}}, "r²SCAN": {"orthorhombic Hf₀.₅Zr₀.₅O₂": {"valence": 0.0, "conduction": 4.45}, "amorphous SiO₂": {"valence": -0.32, "conduction": 6.04}}, "G₀W₀ from HSE06, in the bulk crystal, on HSE06's scale, with no like correction to the defect's levels": {"known_error": "G₀W₀'s edges aren't shown to be better than the hybrids'. It has no vertex terms or vibrations, its gap of Si is 1.41 eV, or 26% over the 1.12 measured at room temperature, and a start from r²SCAN made seven crystals' gaps 6 to 15% narrower.", "orthorhombic Hf₀.₅Zr₀.₅O₂": {"valence": -0.77, "conduction": 5.62}}}, "lowest held charges as the Fermi level rises through the gap of orthorhombic Hf₀.₅Zr₀.₅O₂": {"HSE06": ["0"], "HISS": ["0"], "TASK": ["0"], "r²SCAN": ["0"]}, "charge_states": [{"charge": "0", "formation_energy_eV": {"HSE06": -1.53, "HISS": -1.59, "r²SCAN": -1.5}, "in_HSE06": {"net_spin_moment_mu_B": 0, "atoms": [{"atom": "Zr262", "bonds_angstrom": {"O238": 1.901, "O231": 1.948, "O218": 1.975, "O246": 1.98}, "bond_angles_degrees": [91.9, 102.4, 104.1, 109.8, 110.0, 135.6], "iao_charge": 1.75}], "new_bonds_angstrom": {"O218–Zr262": 1.98, "O231–Zr262": 1.95, "O238–Zr262": 1.9, "O246–Zr262": 1.98}, "largest_move_of_a_host_atom_angstrom": {"within 5 Å": 0.56, "beyond": 0.42}, "included_correction_for_periodic_images_eV": 0.0, "near_atoms_angstrom": {"Zr262": [0.0, 0.0, 0.0], "O238": [0.17, -1.83, 0.48], "O231": [0.96, 1.11, 1.29], "O218": [1.09, 0.12, -1.64], "O246": [-1.94, 0.0, 0.41], "Si180": [-2.59, -0.28, 1.86], "Si173": [1.68, 2.53, 1.14], "Si155": [0.39, -3.37, 0.1], "O148": [1.15, 3.21, -0.24], "Si178": [2.5, -0.15, -2.37], "O236": [-2.03, -1.64, 2.55], "O207": [-2.08, 0.84, 2.92], "O219": [-2.1, 2.79, 1.26], "O226": [1.71, -3.42, -0.8], "O253": [3.75, 0.51, -1.56], "O255": [2.74, -1.76, -2.54], "O222": [-0.8, -4.02, -0.82]}}, "change of HSE06's formation energy in a cell of twice the area, eV": 0.06}], "to_add_to_HSE06's_formation_energies_eV": {"with Si from amorphous SiO₂ that is in equilibrium with the element O": -8.58}, "charges_tried_and_not_held": {"HSE06": {"−1": "an electron lay in the stack's own empty states, wholly or in part"}, "r²SCAN": {"+4": "a hole lay in the stack's own filled states, wholly or in part", "+3": "a hole lay in the stack's own filled states, wholly or in part", "+2": "a hole lay in the stack's own filled states, wholly or in part", "−1": "an electron lay in the stack's own empty states, wholly or in part", "−2": "an electron lay in the stack's own empty states, wholly or in part"}}, "agreement_of_the_functionals": {"formation_energies_of_one_sign": "1 of 1"}, "run_times": ["r²SCAN relaxation in our DFT code, 13 runs (261 atoms): 148 to 3,266 s each on 16 vCPUs (AMD EPYC, Intel Xeon, Intel Xeon 6975P-C).", "search of the defect's forms with the learned potential PET-MAD, 2 runs (261 atoms): 244 to 336 s each on 16 vCPUs (AMD EPYC).", "r²SCAN single point with a search for lower states in our DFT code, 2 runs (261 atoms): 239 to 1,182 s each on 16 vCPUs (AMD EPYC, Intel Xeon).", "r²SCAN rough single points on the proposed forms in our DFT code, 2 runs (261 atoms): 113 to 159 s each on 16 vCPUs (AMD EPYC).", "relaxations with a learned potential, and not DFT, 2 runs (261 atoms): 5 to 10 s each on one shared H100.", "HSE06 relaxation in our DFT code, 2 runs (261 atoms): 552 to 794 s each on 16 vCPUs (AMD EPYC, Intel Xeon 6975P-C).", "HSE06 single point with a search for lower states in our DFT code (261 atoms): 51 s on one H200.", "HSE06 relaxation in our DFT code (261 atoms): 5,936 s on 32 vCPUs (Intel Xeon).", "HSE06 relaxation in our DFT code, 2 runs (261 to 522 atoms): 73 to 134 s each on one H100.", "HSE06 single point with a search for lower states in our DFT code (261 atoms): 55 s on one H100.", "HISS single point with a search for lower states in our DFT code, 2 runs (261 atoms): 76 to 84 s each on one H100.", "TASK single point with a search for lower states in our DFT code (261 atoms): 27 s on one H100.", "TASK single point with a search for lower states in our DFT code (261 atoms): 261 s on 16 vCPUs (AMD EPYC).", "r²SCAN relaxation in our DFT code (261 atoms): 15 s on one H100.", "HSE06 relaxation in our DFT code (522 atoms): 51 s on one H200."]}